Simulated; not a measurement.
{"formula": "Zr5MnAs3", "space_group": "P6_3/mcm", "property": "relaxed structure and formation energy", "method": {"name": "r²SCAN", "program": "dft", "known_error": "On magnetic metals in our tests, it missed measured formation enthalpies by 0.08 eV per atom and volumes by 2% on average. Its competing phases and elements may have used any of our builds. Put on one zero, their energies agreed within 0.13 meV per atom in nine of ten, but about one magnetic run in fifty ended in another state."}, "notes": ["A learned potential took the relaxation's first steps, and DFT finished it. No distortion of lower symmetry was looked for, except any that an order of spins or orbitals brings, so the crystal may be unstable against one.", "The hull is built from a list of measured and predicted phases of these elements, in the same method. Most of those were relaxed by a learned potential and then loosely by DFT, which in a few left the potential's cell as it was.", "In our tests the cohesive energies of 22 transition metals missed by 0.4 eV per atom on average, and a compound carries its elements' errors in proportion.", "The states at the Fermi level are averaged over about 0.1 eV.", "A label such as Zr1 counts that element's sites, in the structure's order.", "Our list of phases has no other structure of this formula, so none was compared.", "r²SCAN can give a metal moments that are too large, or that the real one lacks, and can choose the wrong order."], "values": {"formation_energy_eV_per_atom": -0.818, "energy_above_hull_meV_per_atom": 212, "cohesive_energy_eV_per_atom": 5.29, "band_gap_eV": 0.0, "states_at_fermi_level_per_eV_per_atom": 0.71, "unenhanced_sommerfeld_coefficient_mJ_per_K2_per_mol_of_atoms": 1.68, "density_g_per_cm3": 7.36, "volume_Å3_per_atom": 18.46, "magnetic_order": "ferromagnetic", "kind_of_order_is_decided_in_this_method": true, "net_moment_μB_per_formula_unit": 1.9, "dimensions_of_bonding": 3, "is_polar": false, "nearest_neighbours_Å": {"Zr–Mn": 2.67, "Zr–As": 2.81, "Zr–Zr": 2.81}, "neighbours": {"Zr1": "8 Zr (2 at 2.81 and 6 at 3.34 Å) and 6 As at 2.94 Å [ZrAs₆ octahedron, angles 72 to 99°]", "Zr2": "2 Mn at 2.67 Å, 5 As (2 at 2.81, 1 at 2.86 and 2 at 2.94 Å) and 8 Zr (4 at 3.34 and 4 at 3.61 Å) [distorted ZrAs₅ trigonal bipyramid]", "Mn": "6 Zr at 2.67 Å and 2 Mn at 2.81 Å", "As": "9 Zr (2 at 2.81, 1 at 2.86 and 6 at 2.94 Å)"}, "lowest_mixture_of_other_formulas": [{"formula": "Zr3As2", "space_group": "Pnma", "share_of_atoms": 0.833, "formation_energy_eV_per_atom": -1.201, "structure_is_from": "the Materials Project"}, {"formula": "ZrMn2", "space_group": "P6_3/mmc", "share_of_atoms": 0.167, "formation_energy_eV_per_atom": -0.171, "structure_is_from": "the Materials Project"}], "energy_above_that_mixture_meV_per_atom": 212}, "structure": {"cell": {"a": 8.266, "c": 5.614}, "sites": [["Zr", "4d", "1/3", "2/3", 0], ["Zr", "6g", 0.2743, 0, 0.25], ["Mn", "2b", 0, 0, 0], ["As", "6g", 0.62, 0, 0.25]], "relaxed_in": "r²SCAN", "before_relaxation": {"source": "a guess, made by putting other elements into a known structure and scaling its cell", "space_group": "P6_3/mcm", "cell": {"a": 8.242, "c": 5.524}, "sites": [["Zr", "4d", "1/3", "2/3", 0], ["Zr", "6g", 0.2553, 0, 0.25], ["Mn", "2b", 0, 0, 0], ["As", "6g", 0.6098, 0, 0.25]]}}, "notes_on_the_results": {"notes": ["Through its 6 As, Zr1 shares faces with 8 Zr, edges with 3 Zr, and corners with 18 Zr (Zr–As–Zr 124 to 144°). Through its 5 As, Zr2 shares faces with 4 Zr, edges with 6 Zr, and corners with 16 Zr (Zr–As–Zr 89 to 145°). That count leaves out Mn.", "The formation energy is relative to ω-Zr (lower in r²SCAN than its usual form), antiferromagnetic δ-Mn (lower in r²SCAN than its usual form) and black As (not its usual form)."]}, "run_times": {"relaxation_and_ground_state": ["The learned potential PET-OMat, first guess at the structure, which DFT may not use (18 atoms): 9 s on 4 vCPUs (Intel Xeon).", "r²SCAN single point, 2 runs (18 atoms): 19 s (175 k-points, light settings) and 37 s (36 k-points, spin-polarised) on 4 vCPUs (Intel Xeon).", "r²SCAN single point, 16 runs (spin-polarised): from 7 s (18 atoms, 175 k-points, light settings) to 5.5 min (72 atoms, 108 k-points) on 16 vCPUs, summing to 26 min.", "r²SCAN relaxation, 3 runs (spin-polarised, 5 steps): from 14 s (18 atoms, 175 k-points) to 6.6 min (36 atoms, 72 k-points) on 16 vCPUs, summing to 7.3 min.", "r²SCAN single point with band energies (18 atoms, 432 k-points, bands at 78 k-points, spin-polarised): 1.8 min on 16 vCPUs (Intel Xeon).", "Together these used 9.4 vCPU-hours."]}}